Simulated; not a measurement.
{"formula": "RbCu2MoBr8", "space_group": "P-1", "property": "electric field gradients and quadrupole couplings", "method": {"name": "r²SCAN+U+rVV10 (U = 2.7 eV on Mo)", "program": "dft", "known_error": "In our tests on 74 crystals, none a known magnet or with a U, 83 quadrupole couplings lay typically 10% from the measured ones, but small ones can be far off, and in four salts with nearly degenerate d orbitals Fe's Mössbauer splittings were mostly 1.6 to 3 times too large."}, "notes": ["The gradients are for atoms at rest. Vzz is the tensor's principal value of largest size. A coupling is the size of eQVzz/h, for the isotope's tabulated quadrupole moment Q (Stone, IAEA, INDC(NDS)-0833, 2021). A site's number counts its element's sites in the structure's order.", "The gradients are those of the magnetic state, whose order, uneven filling of the orbitals or slight distortion can give a site a gradient or an asymmetry that the structure's symmetry forbids. Where it makes a site's atoms differ, the largest is given. An NQR line leaves out the hyperfine field of that order, which would split it.", "The remaining notes are on the crystal's structure and ground state.", "r²SCAN binds monovalent Cu in halides too weakly against divalent Cu and the metal, by 0.3 to 0.5 eV for each Cu atom in our tests against measurement. So it makes the real CuCl, CuBr and CuI unstable, and halides with less Cu too stable.", "r²SCAN+U+rVV10 can choose the wrong magnetic order, or give one to a crystal that really has none."], "caution": "Some of these results are doubtful; see the notes after them.", "structure": {"cell": {"a": 6.313, "b": 6.797, "c": 8.932, "alpha": 107.2, "beta": 100.41, "gamma": 86.08}, "sites": [["Rb", "1a", 0, 0, 0], ["Cu", "2i", 0.5636, 0.5044, 0.2063], ["Mo", "1g", 0, 0.5, 0.5], ["Br", "2i", 0.1383, 0.5101, 0.2408], ["Br", "2i", 0.2847, 0.7678, 0.6787], ["Br", "2i", 0.2952, 0.2288, 0.5519], ["Br", "2i", 0.5082, 0.7538, 0.0548]], "relaxed_in": "r²SCAN+U+rVV10 (U = 2.7 eV on Mo)", "starting_structure": "a calculated one from the Alexandria database"}, "values": {"sites": {"Rb": {"Vzz_1e21_V_per_m2": 2.76, "asymmetry": 0.89, "isotope": "87Rb", "quadrupole_coupling_size_MHz": 8.91, "highest_NQR_line_MHz": 5.0}, "Cu": {"Vzz_1e21_V_per_m2": -12.6, "asymmetry": 0.11, "Vzz_axis": "at 80° to its shortest bond (to Br)", "isotope": "63Cu", "quadrupole_coupling_size_MHz": 66.8, "highest_NQR_line_MHz": 33.5}, "Mo": {"Vzz_1e21_V_per_m2": 0.99, "asymmetry": 0.61, "isotope": "95Mo", "quadrupole_coupling_size_MHz": 0.524, "highest_NQR_line_MHz": 0.148}, "Br1": {"Vzz_1e21_V_per_m2": 23.5, "asymmetry": 0.37, "isotope": "79Br", "quadrupole_coupling_size_MHz": 175, "highest_NQR_line_MHz": 89.6}, "Br2": {"Vzz_1e21_V_per_m2": -27.1, "asymmetry": 0.26, "isotope": "79Br", "quadrupole_coupling_size_MHz": 202, "highest_NQR_line_MHz": 102}, "Br3": {"Vzz_1e21_V_per_m2": -30.2, "asymmetry": 0.28, "isotope": "79Br", "quadrupole_coupling_size_MHz": 226, "highest_NQR_line_MHz": 114}, "Br4": {"Vzz_1e21_V_per_m2": -24.4, "asymmetry": 0.7, "isotope": "79Br", "quadrupole_coupling_size_MHz": 182, "highest_NQR_line_MHz": 98.2}}}, "ground_state": {"method": "r²SCAN+U+rVV10", "program": "dft", "energy_above_hull_meV_per_atom": 45, "magnetic_order": "antiferromagnetic"}, "notes_on_the_results": {"notes": ["By Löwdin's projections, Cu's d orbitals hold 9.51 electrons, and dxy + dx²−y² − (dxz + dyz)/2 − dz² is −0.44, with z along the axis of Vzz. These counts move charge from anions to cations, so they compare only between sites with like neighbours, and to about 0.03 electron. A positive imbalance makes Vzz more positive, but uneven p orbitals, which aren't counted, often outweigh it.", "Where the asymmetry is near 1, Vzz's sign and axis say little.", "The remaining notes are on the crystal's structure and ground state.", "The crystal's relaxation moved far from the starting structure.", "The gap in r²SCAN+U+rVV10 may be too narrow, but a U on Mo or W can also open a gap in a crystal that is really a metal."]}, "run_times": {"this_property": ["r²SCAN+U+rVV10 single point with electric field gradients (24 atoms, 72 k-points, spin-polarised): 33 s on 16 vCPUs (AMD EPYC).", "r²SCAN+U+rVV10 single point (24 atoms, 72 k-points, spin-polarised): 79 s on 16 vCPUs (Intel Xeon).", "Together these used 30 vCPU-minutes."]}}